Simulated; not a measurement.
{"what": "The least recoil energy that knocks NH₂ off a surface, as in sputtering and in the ion step of plasma atomic layer etching", "surface": "AlN(10-10), with one NH₂ on each top Al and one H on each top N", "kick": "It's given to the group NH₂, led by its N, along the outward normal. All its atoms get the same velocity, whereas a real collision usually hits one. Of a recoil of the N alone, only 87% would be the motion of the group as a whole, so its threshold could be quite different.", "series": "Other records change the material, its ending, the modifier, its coverage, the kicked atoms or the angle.", "method": "Born–Oppenheimer molecular dynamics in plane-wave PAW DFT, with r²SCAN in VASP, a cutoff of 400 eV and no dipole correction. It has Γ alone, Gaussian smearing of 0.08 eV, whose free energy it follows, and the PAW files Al, H and N.", "search": "The kicked atoms are given one common velocity, and the rest start still, at 0 K. Velocity Verlet moves them on VASP's forces, with no thermostat and a time step that keeps each move under about 0.1 Å. As bonds stretch, the electrons are solved again from spin-polarised starts, and a lower state is taken. A trial near the threshold then goes back to about where that state became the lower. The energy that it still gains is added to the outward motion of the kicked atoms and their ligands. A trial ends once the leading atom has turned back, or has come clear, with whatever it carries, by 2.5 Å more than the covalent radii's sum and at least 4 Å, or by 0.8 Å less once it's over the whole slab and pulled by under 0.2 eV/Å. One that does neither in 1.6 ps or 700 steps, or that nears the slab's next image, counts as not leaving. One that is clear counts as leaving if it has energy to spare. That is its kinetic energy along the normal, less the binding that remains and the numerical drift of the total energy, of which a hot molecule, or one with atoms that weren't kicked, is charged only its rise's share. The binding comes from the slab and the fragment calculated apart, each neutral and as it stands. Kicks are tried until one that takes it off and one that doesn't lie within 6%. That assumes that a stronger kick never does less, which can fail where the atom runs into others or can take them with it. Where that seemed likely, a weaker kick was tried too.", "limits": "This is one site and one direction, and counts only the first flight. What leaves is taken to be neutral, and the electrons stay in their lowest state that was found. Their total spin is free to change, which a real flight may be too quick for, and would then cost more. There are no vibrations, which would spread the threshold, and no spin–orbit coupling, which would lower it for a heavy open-shell atom. It isn't the ion energy at which sputtering begins, since an ion passes on only part of its energy, and that has to be turned outwards.", "check_against_measurements": "Three thresholds in r²SCAN were checked against electron-beam damage. A threshold's largest part is the energy to free an atom, which was checked by 24 elements' cohesive energies, without zero-point or spin–orbit terms. In r²SCAN those are a mean of 0.36 eV (6%) off, and the differences between elements 0.51 eV (25%), of which 94% have the right sign. The three thresholds meet the marks that were set beforehand, and those differences miss theirs, of 20%. Neither check has a surface of this sort, so it's unchecked.", "slab": "Al₄₈H₃₆N₆₀, over 93 Å². The slab was cut from the bulk crystal, with 4 bilayers and the same ending on its back. That and the lowest 2 bilayers are held. The best arrangements from annealing with the learned potential PET-MAD-S were at most 0.01 eV lower in DFT. Its lattice is r²SCAN+rVV10's, from our DFT code. Its free atoms were relaxed in r²SCAN in VASP, to a largest force of 0.03 eV/Å.", "threshold_in_r²SCAN": {"eV": 5.24, "between_eV": [5.164, 5.448], "found": "where the spare energy vanishes, by interpolation", "the_N_leaves_just_above_it_as": "NH₂", "ratio_to_the_frozen_removal_energy": 1.12}, "the_kicked_atoms": {"about": "In r²SCAN, before the kick. Bonds are judged by distance, up to 1.25 times the covalent radii's sum, but none is counted between a compound's cations, and only one for an H on a non-metal. Bader's charges scatter by about 0.1 e between like atoms.", "kicked_mass_Da": 16.0, "depth_of_the_N_under_the_highest_atom_Å": 0.77, "bonds_to_the_rest_Å": {"N–Al": [1.83]}, "bonds_within_the_group_Å": {"N–H": [1.01, 1.02]}, "Bader_charges_e": {"the_kicked_N": -1.62, "the_whole_group": -0.79, "mean_of_the_atoms_that_hold_it": {"Al": 2.4}}, "the_slab's_gap_on_these_k_points_eV": 4.26}, "frozen_removal_energy": {"about": "The energy to take the kicked atoms far away with every atom frozen, theirs and the slab's, as single points on the r²SCAN structure. The slab and the free atoms are each neutral, and each the lowest that a few starting spins led to. The other methods start from r²SCAN's electronic states, and only rVV10 has long-range dispersion. Nothing relaxes, so it's more than a desorption energy.", "eV": {"r²SCAN": 4.67, "r²SCAN+rVV10": 4.79, "PBEsol": 4.96, "RPBE": 4.23, "HSE06": 4.65}, "the_methods": "agree that it costs energy", "spread_eV": 0.73, "spread_%_of_r²SCAN's": 15.6, "moments_in_r²SCAN_μB": {"free NH₂": 1, "the slab that is left": 1.0}}, "trials_in_r²SCAN": [{"kick_eV": 5.164, "outcome": "NH₂ comes clear, but would fall back", "after_fs": 108, "steps_calculated": 74, "highest_rise_of_the_group's_centre_Å": 3.26, "kinetic_energy_along_the_normal_eV": 0.15, "binding_that_remains_eV": 0.13, "spare_eV": -0.08, "gained_by_changes_of_spin_state_eV": 0.02, "drift_of_the_total_energy_%_of_the_kick": 1.8}, {"kick_eV": 5.448, "outcome": "NH₂ leaves", "after_fs": 79, "steps_calculated": 55, "highest_rise_of_the_group's_centre_Å": 3.15, "kinetic_energy_along_the_normal_eV": 0.48, "binding_that_remains_eV": 0.19, "spare_eV": 0.21, "gained_by_changes_of_spin_state_eV": 0.02, "drift_of_the_total_energy_%_of_the_kick": 1.4}, {"kick_eV": 6.842, "outcome": "NH₂ leaves", "after_fs": 71, "steps_calculated": 52, "highest_rise_of_the_group's_centre_Å": 4.06, "kinetic_energy_along_the_normal_eV": 1.87, "binding_that_remains_eV": 0.02, "spare_eV": 1.76, "gained_by_changes_of_spin_state_eV": 0.03, "drift_of_the_total_energy_%_of_the_kick": 1.3}], "the_slowest_flight_that_left": {"about": "In r²SCAN, after the kick of 5.448 eV. The rise, the kinetic energy and the pull are along the normal, for the centre of mass of the kicked atoms with any ligands that hung on them, less any that have broken away. Their moment is that within the PAW spheres, which hold only part of it.", "columns": ["fs", "rise_Å", "kinetic_energy_eV", "the_cell's_potential_energy_eV", "pull_back_eV_per_Å", "moment_μB"], "rows": [[6.89, 0.53, 4.21, 1.23, 3.3, 0.0], [14.95, 1.04, 2.62, 2.65, 2.74, 0.0], [25.42, 1.55, 1.43, 3.64, 1.91, 0.0], [38.92, 2.04, 0.87, 4.3, 0.68, 0.46], [55.42, 2.53, 0.65, 4.62, 0.32, 0.55], [73.42, 3.01, 0.51, 4.62, 0.26, 0.54]], "hardest_pull_eV_per_Å": 3.3, "at_a_rise_of_Å": 0.53, "as_NH₂_comes_clear": {"angle_from_the_normal_deg": 18, "kinetic_energy_of_its_sideways_motion_eV": 0.05, "kinetic_energy_of_its_rotation_and_vibration_eV": 0.05, "kinetic_energy_of_the_slab_eV": 0.31, "largest_move_of_an_atom_of_the_slab_Å": 0.75}}, "tests_of_the_method": {"The frozen removal energy in r²SCAN on a shifted 2×2 mesh": {"eV": 4.7, "difference_eV": 0.02, "difference_%": 0.5}}, "structure": {"about": "In Å, with atoms counted from 0.", "cell": [[10.556, 0.0, 0.0], [-4.685, 8.773, 0.0], [0.0, 0.0, 28.0]], "symbols": ["Al", "Al", "Al", "Al", "Al", "Al", "N", "N", "N", "N", "N", "N", "Al", "Al", "Al", "Al", "Al", "Al", "N", "N", "N", "N", "N", "N", "Al", "Al", "Al", "Al", "Al", "Al", "N", "N", "N", "N", "N", "N", "Al", "Al", "Al", "Al", "Al", "Al", "N", "N", "N", "N", "N", "N", "Al", "Al", "Al", "Al", "Al", "Al", "N", "N", "N", "N", "N", "N", "Al", "Al", "Al", "Al", "Al", "Al", "N", "N", "N", "N", "N", "N", "Al", "Al", "Al", "Al", "Al", "Al", "N", "N", "N", "N", "N", "N", "Al", "Al", "Al", "Al", "Al", "Al", "N", "N", "N", "N", "N", "N", "N", "H", "H", "N", "H", "H", "N", "H", "H", "N", "H", "H", "N", "H", "H", "N", "H", "H", "H", "H", "H", "H", "H", "H", "N", "H", "H", "N", "H", "H", "N", "H", "H", "N", "H", "H", "N", "H", "H", "N", "H", "H", "H", "H", "H", "H", "H", "H"], "positions": [[4.128, 2.183, 4.49], [1.786, 6.569, 4.49], [6.866, 3.645, 4.49], [4.524, 8.031, 4.49], [-0.952, 5.107, 4.49], [1.391, 0.721, 4.49], [3.218, 3.846, 4.607], [0.875, 8.232, 4.607], [5.956, 5.308, 4.607], [8.298, 0.921, 4.608], [-1.863, 6.77, 4.607], [0.48, 2.384, 4.607], [4.29, 5.138, 5.457], [6.633, 0.752, 5.457], [7.028, 6.6, 5.457], [9.371, 2.214, 5.457], [-0.79, 8.062, 5.457], [1.553, 3.676, 5.457], [3.418, 6.799, 5.423], [5.761, 2.412, 5.423], [-4.4, 8.261, 5.423], [-2.057, 3.875, 5.423], [3.023, 0.95, 5.423], [0.681, 5.337, 5.423], [5.479, 2.925, 7.213], [3.136, 7.311, 7.213], [-2.339, 4.387, 7.213], [0.003, 0.001, 7.213], [0.398, 5.849, 7.213], [2.741, 1.463, 7.213], [4.581, 4.598, 7.232], [6.924, 0.212, 7.232], [-3.237, 6.06, 7.232], [-0.894, 1.674, 7.232], [-0.499, 7.522, 7.232], [1.844, 3.136, 7.232], [5.673, 5.849, 8.131], [8.016, 1.463, 8.131], [-2.145, 7.311, 8.131], [0.198, 2.925, 8.131], [5.278, 0.001, 8.131], [2.936, 4.387, 8.131], [4.781, 7.524, 8.116], [7.124, 3.138, 8.116], [1.648, 0.214, 8.116], [-0.694, 4.6, 8.116], [4.386, 1.676, 8.116], [2.043, 6.062, 8.116], [6.845, 3.656, 9.906], [4.502, 8.042, 9.906], [-0.974, 5.118, 9.906], [1.369, 0.731, 9.906], [1.764, 6.58, 9.906], [4.107, 2.193, 9.906], [5.952, 5.331, 9.92], [8.295, 0.944, 9.92], [-1.866, 6.793, 9.92], [0.477, 2.406, 9.92], [0.872, 8.255, 9.92], [3.215, 3.868, 9.92], [-3.511, 6.58, 10.823], [-1.168, 2.194, 10.822], [-0.773, 8.042, 10.823], [1.569, 3.656, 10.823], [6.65, 0.732, 10.823], [4.307, 5.118, 10.823], [-4.408, 8.253, 10.805], [-2.066, 3.867, 10.805], [3.015, 0.942, 10.805], [0.672, 5.329, 10.805], [5.753, 2.405, 10.805], [3.41, 6.791, 10.805], [8.199, 4.407, 12.579], [10.542, 0.021, 12.579], [0.381, 5.869, 12.58], [2.723, 1.482, 12.579], [3.119, 7.331, 12.58], [5.461, 2.944, 12.579], [-3.229, 6.067, 12.613], [-0.887, 1.681, 12.613], [-0.492, 7.529, 12.613], [1.851, 3.143, 12.613], [6.931, 0.219, 12.612], [4.589, 4.605, 12.613], [-2.125, 7.301, 13.544], [0.217, 2.914, 13.544], [0.613, 8.763, 13.544], [2.956, 4.375, 13.544], [8.036, 1.452, 13.543], [5.693, 5.839, 13.543], [1.652, 0.189, 13.427], [-0.691, 4.576, 13.427], [4.389, 1.651, 13.427], [2.047, 6.038, 13.428], [7.127, 3.114, 13.428], [4.784, 7.501, 13.428], [-1.74, 6.811, 15.264], [-0.776, 6.956, 15.562], [-2.341, 7.077, 16.038], [0.601, 2.422, 15.264], [0.001, 2.696, 16.036], [1.565, 2.56, 15.563], [0.998, 8.274, 15.265], [1.962, 8.412, 15.564], [0.398, 8.549, 16.036], [3.341, 3.881, 15.264], [2.743, 4.157, 16.037], [4.306, 4.025, 15.56], [8.419, 0.963, 15.264], [9.385, 1.101, 15.559], [7.824, 1.242, 16.037], [6.076, 5.351, 15.265], [7.042, 5.485, 15.559], [5.482, 5.633, 16.038], [1.444, 0.546, 14.373], [-0.899, 4.937, 14.372], [4.181, 2.009, 14.373], [1.839, 6.394, 14.374], [6.92, 3.47, 14.374], [4.576, 7.859, 14.373], [4.515, 1.695, 2.77], [5.476, 1.83, 2.475], [3.92, 1.971, 2.0], [2.173, 6.081, 2.771], [3.135, 6.218, 2.476], [1.577, 6.352, 2.0], [7.253, 3.156, 2.77], [8.215, 3.294, 2.476], [6.657, 3.428, 2.0], [4.91, 7.544, 2.77], [5.872, 7.679, 2.476], [4.315, 7.818, 2.0], [-0.566, 4.62, 2.77], [0.396, 4.754, 2.476], [-1.161, 4.895, 2.0], [1.778, 0.233, 2.77], [2.739, 0.37, 2.476], [1.182, 0.505, 2.0], [3.012, 4.201, 3.665], [0.67, 8.586, 3.665], [5.75, 5.662, 3.665], [8.093, 1.277, 3.665], [-2.068, 7.125, 3.665], [0.274, 2.738, 3.665]], "held_atoms": [0, 1, 2, 3, 4, 5, 6, 7, 8, 9, 10, 11, 12, 13, 14, 15, 16, 17, 18, 19, 20, 21, 22, 23, 24, 25, 26, 27, 28, 29, 30, 31, 32, 33, 34, 35, 36, 37, 38, 39, 40, 41, 42, 43, 44, 45, 46, 47, 120, 121, 122, 123, 124, 125, 126, 127, 128, 129, 130, 131, 132, 133, 134, 135, 136, 137, 138, 139, 140, 141, 142, 143], "kicked_atoms": [96, 97, 98], "direction_of_the_kick": [0, 0, 1], "moves_of_over_0.2_Å_by_the_end_of_the_trial_at_5.448_eV": {"N 96": [-0.51, 0.02, 3.2], "H 97": [-0.52, -0.08, 3.28], "H 98": [-0.15, 0.75, 2.3], "H 103": [-0.24, -0.03, 0.28], "H 104": [-0.26, -0.69, -0.14], "H 112": [0.03, 0.2, 0.15]}}, "run_times": ["r²SCAN relaxation in VASP (144 atoms): 232 s on 32 vCPUs (AMD EPYC).", "single point in VASP (r²SCAN), 7 runs (141 to 144 atoms): 65 to 410 s each on 32 vCPUs (AMD EPYC, Intel Xeon).", "single points of a free atom or molecule in VASP, in several spin states (r²SCAN), 4 runs (3 atoms): 25 to 45 s each on 16 vCPUs (AMD EPYC, Intel Xeon).", "a leg of a r²SCAN trajectory in VASP, 3 runs (144 atoms): 2,466 to 3,304 s each on 32 vCPUs (AMD EPYC, Intel Xeon).", "single points in VASP (r²SCAN, r²SCAN+rVV10, PBEsol, RPBE), 2 runs (141 to 144 atoms): 131 to 225 s each on 32 vCPUs (AMD EPYC).", "single points of a free atom or molecule in VASP, in several spin states (r²SCAN, r²SCAN+rVV10, PBEsol, RPBE) (3 atoms): 72 s on 16 vCPUs (AMD EPYC).", "r²SCAN single point in VASP, with Bader's charges by critic2 (144 atoms): 99 s on 32 vCPUs (Intel Xeon).", "single points in VASP (r²SCAN, HSE06), 2 runs (141 to 144 atoms): 359 to 740 s each on 32 vCPUs (AMD EPYC).", "single points of a free atom or molecule in VASP, in several spin states (r²SCAN, HSE06) (3 atoms): 37 s on 16 vCPUs (AMD EPYC)."]}